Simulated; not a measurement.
{"material": "HfH₂ on Si(001)", "family": "metallic compounds on silicon and germanium", "design": {"semiconductor": "Si", "face": "(001)", "contact": "HfH2"}, "name": "HfH₂ on Si(001)", "semiconductor": "Si", "semiconductor_face": "(001)", "contact": "HfH2", "contact_structure": "relaxed from COD 2310961", "contact_space_group": "I4/mmm", "spin": "none, so any magnetic order is left out", "terminating_element": null, "segregated_element": null, "method": "Periodic cells of alternating semiconductor and contact, each with two interfaces and its own orientation of the contact, which takes the strain. The learned potential PET-MAD chose each cell's endings and arrangement. Our DFT code then relaxed all but the semiconductor's middle in r²SCAN (PAW, 480 eV). A barrier joins r²SCAN's Fermi level to the bulk's HSE06 band edges through the electrostatic potential in that middle, with spin–orbit coupling in the valence edge. It and the interface energy are means of the cell's two interfaces. The interface energy is against the bulk semiconductor and the strained contact, whose strain energy is the learned potential's, at the chemical potentials given, and against the pure element for any added atoms. A relaxation has settled once its forces are under 0.12 eV/Å and the next step promises under 0.03 eV, or once they are under 0.35 eV/Å and two steps have gained under 0.03 eV.", "check_against_measurements": {"summary": "This method failed its comparison with measurements on such contacts. Against published barriers of 12 compound contacts on Si and Ge, half of them sputtered nitrides and most with one reading, it was 0.30 eV off (root mean square). The difference between two contacts was 0.36 eV off, which is worse than the 0.26 eV of predicting none, and had the right sign in only 7 of 18 pairs that differ by 0.2 eV or more. Three of the nitrides, including the worst miss, had an amorphous layer at the interface, which the calculation lacks, but it fails without them too. SiGe and interface energies are unchecked. So these values are this method's, and aren't known to be a real contact's.", "properties": {}}, "notes": ["every interface is clean and at 0 K; the search lets the outer 3 to 4 Å of each crystal mix, which for a reactive metal can take up most or all of the contact, as that may be only 11 Å thick", "the search is short and can miss the lowest arrangement, and the barriers have no image lowering or band bending", "the k-mesh is shifted to leave out the zone's centre, so states at a band's very edge aren't sampled; a negative barrier means that the Fermi level lies in the band, and its size is rough", "VASP supplied the band edges' small steps from the k-mesh to the true extrema, and the spin–orbit shift"], "caution": "Some of these results are doubtful; see the notes after them.", "electron_barrier_eV": 0.24, "hole_barrier_eV": 0.88, "hse06_band_gap_eV": 1.12, "interface_energy_J_per_m2": 1.19, "values_are": "means over the cells", "cells_without_a_result": 0, "barrier_standard_error_eV": 0.07, "barrier_standard_error_is": "from the difference between a cell's two interfaces", "chemical_potentials_against_the_elements_eV": {"Si": 0.0, "Hf": -0.8, "H": -0.4}, "cells": [{"contact_face": "(001)", "contact_strains_percent": [-0.7, -0.7], "area_angstrom2": 59.2, "formula": "H50Hf33Si69", "electron_barrier_eV": 0.23, "hole_barrier_eV": 0.88, "interface_energy_J_per_m2": 1.26, "rough_electron_barriers_at_the_semiconductors_upper_and_lower_faces_from_the_field_in_its_middle_eV": [0.17, 0.3], "depth_of_the_deepest_atom_whose_bonding_differs_from_the_bulks_angstrom": 4.2, "k_mesh": [4, 4, 1], "largest_force_eV_per_angstrom": 0.1, "relaxation_settled": true, "thickest_mixed_layer_angstrom": 2.1, "contact_atoms": 83, "contact_atoms_over_3.6_angstrom_from_the_semiconductors": 42, "structure_from_the_learned_potential": {"lattice_angstrom": [[7.693, 0.0, 0.0], [0.0, 7.693, 0.0], [0.705, 2.869, 35.847]], "species": ["Hf", "Hf", "Hf", "Hf", "Hf", "H", "H", "H", "H", "H", "H", "H", "H", "H", "H", "Hf", "Hf", "Hf", "Hf", "Hf", "Si", "Si", "Si", "Si", "Si", "Si", "Si", "Si", "Si", "Hf", "Si", "Si", "Si", "Si", "Si", "Si", "Si", "Si", "Si", "Si", "Si", "Si", "Si", "Si", "Si", "Si", "Si", "Si", "Si", "Si", "Si", "Si", "Si", "Si", "Si", "Si", "Si", "Si", "Si", "Si", "Si", "Si", "Si", "Si", "Si", "Si", "Si", "Si", "Si", "Si", "Si", "Si", "Si", "Si", "Si", "Si", "Si", "Si", "Si", "Si", "Si", "Si", "Si", "Hf", "Si", "Si", "Si", "Hf", "Si", "Si", "Si", "Si", "Hf", "Hf", "Hf", "Hf", "Hf", "H", "H", "H", "H", "H", "H", "H", "H", "H", "H", "Hf", "Hf", "Hf", "Hf", "Hf", "H", "H", "H", "H", "H", "H", "H", "H", "H", "H", "Hf", "Hf", "Hf", "Hf", "Hf", "H", "H", "H", "H", "H", "H", "H", "H", "H", "H", "Hf", "Hf", "Hf", "Hf", "Hf", "H", "H", "H", "H", "H", "H", "H", "H", "H", "H"], "cartesian_positions_angstrom": [[0.204, 7.47, -15.239], [4.793, 5.932, -15.155], [6.336, 2.875, -15.148], [1.751, 4.399, -15.147], [3.273, 1.325, -15.134], [0.201, 3.641, -14.128], [7.13, 1.278, -14.141], [6.373, 6.726, -14.131], [4.025, 7.461, -14.102], [0.966, 5.986, -14.102], [4.811, 2.106, -14.093], [1.72, 0.496, -14.089], [2.511, 2.867, -14.073], [5.562, 4.418, -14.072], [3.274, 5.163, -14.054], [0.934, 2.067, -12.947], [5.588, 0.546, -12.969], [7.129, 5.209, -12.921], [2.505, 6.677, -12.855], [4.045, 3.633, -12.767], [6.373, 2.902, -11.899], [3.254, 1.274, -11.889], [1.554, 4.308, -11.766], [4.96, 6.03, -11.728], [0.196, 7.512, -11.584], [3.362, 4.98, -10.451], [0.065, 1.768, -10.3], [0.011, 5.625, -10.244], [3.907, 2.588, -10.093], [3.884, 7.491, -9.707], [5.766, 5.71, -8.904], [5.85, 1.893, -8.914], [1.93, 2.041, -8.846], [1.835, 5.765, -8.795], [5.771, 7.648, -7.518], [1.972, 0.07, -7.51], [5.757, 3.816, -7.501], [1.902, 3.878, -7.391], [3.857, 3.84, -6.112], [3.869, -0.002, -6.114], [-0.037, 3.848, -6.098], [0.017, 0.006, -6.155], [3.846, 5.77, -4.76], [3.846, 1.923, -4.76], [0.0, 5.77, -4.76], [0.0, 1.923, -4.76], [5.77, 1.923, -3.4], [5.77, 5.77, -3.4], [1.923, 1.923, -3.4], [1.923, 5.77, -3.4], [5.77, 3.846, -2.04], [5.77, 7.693, -2.04], [1.923, 3.846, -2.04], [1.923, 7.693, -2.04], [0.0, 0.0, -0.68], [0.0, 3.846, -0.68], [3.846, 0.0, -0.68], [3.846, 3.846, -0.68], [0.0, 1.923, 0.68], [0.0, 5.77, 0.68], [3.846, 1.923, 0.68], [3.846, 5.77, 0.68], [1.923, 5.77, 2.04], [1.923, 1.923, 2.04], [5.77, 5.77, 2.04], [5.77, 1.923, 2.04], [1.923, 7.693, 3.4], [1.923, 3.846, 3.4], [5.77, 7.693, 3.4], [5.77, 3.846, 3.4], [3.846, 3.846, 4.76], [3.846, 0.0, 4.76], [0.0, 3.846, 4.76], [0.0, 0.0, 4.76], [3.922, 5.776, 6.128], [3.748, 1.907, 6.04], [7.788, 5.764, 6.144], [7.652, 1.936, 6.138], [5.554, 1.941, 7.413], [2.062, 5.712, 7.516], [5.838, 5.847, 7.506], [2.019, 1.82, 7.564], [5.335, 3.946, 8.811], [7.546, 2.136, 8.957], [5.816, 7.71, 8.962], [2.03, 7.638, 9.024], [2.237, 3.515, 9.263], [0.284, 5.314, 9.338], [3.239, 1.673, 10.589], [0.108, 0.092, 10.558], [4.708, 6.53, 10.692], [6.427, 3.593, 10.828], [3.927, 4.14, 11.397], [5.544, 1.135, 11.689], [0.992, 2.59, 11.734], [2.411, 7.196, 11.765], [6.967, 5.802, 12.103], [2.47, 3.49, 12.845], [3.183, 5.627, 12.869], [4.719, 2.692, 12.868], [7.104, 1.872, 12.942], [3.956, 0.354, 12.938], [1.662, 1.063, 12.955], [0.203, 4.16, 12.961], [5.385, 4.936, 12.983], [0.933, 6.49, 13.026], [6.226, 7.401, 13.044], [3.228, 1.901, 13.981], [6.258, 3.412, 13.989], [4.693, 6.504, 14.034], [1.689, 4.929, 14.046], [0.135, 0.376, 14.1], [0.909, 6.49, 15.169], [3.961, 0.378, 15.14], [2.455, 3.402, 15.145], [7.039, 1.908, 15.154], [5.496, 4.952, 15.144], [0.118, 4.179, 15.145], [3.2, 5.721, 15.164], [1.705, 1.131, 15.154], [6.249, 7.28, 15.163], [4.739, 2.663, 15.125], [7.038, 5.73, 16.241], [2.439, 7.272, 16.254], [0.895, 2.655, 16.248], [5.504, 1.124, 16.243], [3.978, 4.188, 16.248], [6.271, 7.275, 17.358], [1.674, 1.117, 17.356], [0.125, 4.198, 17.354], [4.744, 2.661, 17.356], [3.21, 5.728, 17.361], [5.506, 4.968, 17.36], [0.896, 6.497, 17.356], [7.046, 1.891, 17.358], [3.979, 0.348, 17.359], [2.44, 3.425, 17.356], [4.74, 6.5, 18.477], [0.124, 0.341, 18.463], [6.274, 3.43, 18.467], [3.212, 1.886, 18.463], [1.666, 4.967, 18.468], [3.979, 0.348, 19.566], [7.036, 1.876, 19.55], [5.505, 4.966, 19.573], [2.459, 3.433, 19.554], [0.904, 6.506, 19.569], [3.208, 5.729, 19.577], [6.281, 7.271, 19.57], [4.74, 2.66, 19.571], [1.682, 1.095, 19.548], [0.118, 4.213, 19.552]]}, "structure_relaxed_in_r2scan": {"lattice_angstrom": [[7.693, 0.0, 0.0], [0.0, 7.693, 0.0], [0.722, 2.918, 35.911]], "species": ["Hf", "Hf", "Hf", "Hf", "Hf", "H", "H", "H", "H", "H", "H", "H", "H", "H", "H", "Hf", "Hf", "Hf", "Hf", "Hf", "Si", "Si", "Si", "Si", "Si", "Si", "Si", "Si", "Si", "Hf", "Si", "Si", "Si", "Si", "Si", "Si", "Si", "Si", "Si", "Si", "Si", "Si", "Si", "Si", "Si", "Si", "Si", "Si", "Si", "Si", "Si", "Si", "Si", "Si", "Si", "Si", "Si", "Si", "Si", "Si", "Si", "Si", "Si", "Si", "Si", "Si", "Si", "Si", "Si", "Si", "Si", "Si", "Si", "Si", "Si", "Si", "Si", "Si", "Si", "Si", "Si", "Si", "Si", "Hf", "Si", "Si", "Si", "Hf", "Si", "Si", "Si", "Si", "Hf", "Hf", "Hf", "Hf", "Hf", "H", "H", "H", "H", "H", "H", "H", "H", "H", "H", "Hf", "Hf", "Hf", "Hf", "Hf", "H", "H", "H", "H", "H", "H", "H", "H", "H", "H", "Hf", "Hf", "Hf", "Hf", "Hf", "H", "H", "H", "H", "H", "H", "H", "H", "H", "H", "Hf", "Hf", "Hf", "Hf", "Hf", "H", "H", "H", "H", "H", "H", "H", "H", "H", "H"], "cartesian_positions_angstrom": [[0.186, 7.425, -15.339], [4.78, 5.903, -15.236], [6.331, 2.838, -15.278], [1.722, 4.356, -15.23], [3.249, 1.283, -15.218], [0.163, 3.601, -14.194], [7.095, 1.247, -14.221], [6.362, 6.686, -14.193], [3.998, 7.413, -14.15], [0.98, 5.951, -14.158], [4.819, 2.064, -14.189], [1.698, 0.454, -14.137], [2.477, 2.826, -14.135], [5.578, 4.379, -14.144], [3.259, 5.129, -14.131], [0.858, 2.022, -13.0], [5.577, 0.516, -13.072], [7.151, 5.188, -12.986], [2.512, 6.604, -12.885], [4.061, 3.594, -12.944], [6.331, 2.864, -11.888], [3.225, 1.269, -11.962], [1.534, 4.25, -11.835], [5.012, 5.996, -11.759], [0.212, 7.491, -11.645], [3.28, 4.979, -10.581], [0.185, 1.766, -10.308], [-0.071, 5.616, -10.261], [4.018, 2.596, -10.223], [3.806, 7.455, -9.847], [5.736, 5.79, -8.883], [5.902, 1.899, -8.971], [2.027, 2.023, -8.834], [1.793, 5.737, -8.822], [5.787, 7.683, -7.49], [1.952, 0.031, -7.498], [5.774, 3.842, -7.538], [1.917, 3.872, -7.394], [3.877, 3.841, -6.121], [3.866, -0.003, -6.118], [-0.031, 3.845, -6.11], [0.014, 0.02, -6.127], [3.846, 5.77, -4.76], [3.846, 1.923, -4.76], [0.0, 5.77, -4.76], [0.0, 1.923, -4.76], [5.77, 1.923, -3.4], [5.77, 5.77, -3.4], [1.923, 1.923, -3.4], [1.923, 5.77, -3.4], [5.77, 3.846, -2.04], [5.77, 7.693, -2.04], [1.923, 3.846, -2.04], [1.923, 7.693, -2.04], [0.0, 0.0, -0.68], [0.0, 3.846, -0.68], [3.846, 0.0, -0.68], [3.846, 3.846, -0.68], [0.0, 1.923, 0.68], [0.0, 5.77, 0.68], [3.846, 1.923, 0.68], [3.846, 5.77, 0.68], [1.923, 5.77, 2.04], [1.923, 1.923, 2.04], [5.77, 5.77, 2.04], [5.77, 1.923, 2.04], [1.923, 7.693, 3.4], [1.923, 3.846, 3.4], [5.77, 7.693, 3.4], [5.77, 3.846, 3.4], [3.846, 3.846, 4.76], [3.846, 0.0, 4.76], [0.0, 3.846, 4.76], [0.0, 0.0, 4.76], [3.926, 5.775, 6.121], [3.752, 1.91, 6.062], [7.788, 5.766, 6.14], [7.664, 1.948, 6.137], [5.606, 1.932, 7.389], [2.055, 5.762, 7.472], [5.84, 5.81, 7.519], [2.01, 1.784, 7.586], [5.354, 3.91, 8.803], [7.53, 2.04, 9.047], [5.884, 7.62, 9.036], [2.037, 7.628, 9.021], [2.219, 3.433, 9.33], [0.411, 5.36, 9.426], [3.235, 1.565, 10.528], [0.16, 0.095, 10.716], [4.723, 6.523, 10.758], [6.437, 3.608, 10.827], [3.906, 4.102, 11.423], [5.55, 1.15, 11.765], [1.01, 2.541, 11.775], [2.442, 7.177, 11.905], [6.954, 5.802, 12.203], [2.493, 3.41, 12.884], [3.194, 5.574, 12.914], [4.689, 2.665, 12.902], [7.096, 1.88, 12.971], [3.964, 0.356, 13.004], [1.684, 1.051, 13.034], [0.173, 4.121, 12.996], [5.352, 4.92, 13.022], [0.933, 6.468, 13.083], [6.207, 7.414, 13.12], [3.222, 1.874, 14.086], [6.246, 3.414, 14.042], [4.682, 6.486, 14.116], [1.672, 4.892, 14.094], [0.122, 0.363, 14.178], [0.911, 6.467, 15.203], [3.974, 0.361, 15.204], [2.444, 3.387, 15.189], [7.035, 1.913, 15.196], [5.461, 4.93, 15.182], [0.109, 4.152, 15.184], [3.185, 5.677, 15.193], [1.702, 1.11, 15.21], [6.222, 7.297, 15.209], [4.73, 2.674, 15.172], [7.022, 5.725, 16.25], [2.441, 7.24, 16.295], [0.897, 2.642, 16.299], [5.498, 1.138, 16.301], [3.961, 4.179, 16.304], [6.265, 7.268, 17.367], [1.68, 1.096, 17.374], [0.114, 4.198, 17.36], [4.736, 2.663, 17.39], [3.206, 5.72, 17.388], [5.499, 4.97, 17.374], [0.88, 6.482, 17.362], [7.036, 1.897, 17.377], [3.968, 0.342, 17.384], [2.43, 3.416, 17.386], [4.738, 6.505, 18.476], [0.119, 0.341, 18.441], [6.27, 3.435, 18.463], [3.205, 1.88, 18.474], [1.661, 4.967, 18.465], [3.977, 0.353, 19.581], [7.038, 1.882, 19.542], [5.495, 4.969, 19.567], [2.461, 3.432, 19.56], [0.909, 6.515, 19.552], [3.201, 5.734, 19.58], [6.274, 7.288, 19.565], [4.73, 2.662, 19.575], [1.672, 1.093, 19.548], [0.116, 4.212, 19.543]]}}, {"contact_face": "(101)", "contact_strains_percent": [4.7, -1.6], "area_angstrom2": 59.2, "formula": "H57Hf32Si71", "electron_barrier_eV": 0.17, "hole_barrier_eV": 0.95, "interface_energy_J_per_m2": 1.07, "k_mesh": [6, 4, 1], "largest_force_eV_per_angstrom": 0.045, "relaxation_settled": true, "thickest_mixed_layer_angstrom": 0.6, "contact_atoms": 89, "contact_atoms_over_3.6_angstrom_from_the_semiconductors": 56, "structure_from_the_learned_potential": {"lattice_angstrom": [[3.846, 3.846, 0.0], [-7.693, 7.693, 0.0], [2.862, -4.737, 37.785]], "species": ["H", "H", "H", "H", "H", "H", "H", "H", "H", "H", "H", "H", "Hf", "Hf", "Hf", "Hf", "Hf", "Hf", "H", "H", "H", "H", "Si", "Si", "Si", "Si", "Hf", "Si", "Si", "Si", "Si", "Si", "Si", "Si", "Si", "Si", "Si", "Si", "Si", "Si", "Si", "Si", "Si", "Si", "Si", "Si", "Si", "Si", "Si", "Si", "Si", "Si", "Si", "Si", "Si", "Si", "Si", "Si", "Si", "Si", "Si", "Si", "Si", "Si", "Si", "Si", "Si", "Si", "Si", "Si", "Si", "Si", "Si", "Si", "Si", "Si", "Si", "Si", "Si", "Si", "Si", "Si", "Si", "Si", "Si", "Si", "Si", "Si", "Si", "Si", "Si", "Hf", "Si", "Si", "Si", "H", "H", "H", "H", "H", "Hf", "Hf", "Hf", "Hf", "Hf", "Hf", "H", "H", "H", "H", "H", "H", "H", "H", "H", "H", "H", "H", "Hf", "Hf", "Hf", "Hf", "Hf", "Hf", "H", "H", "H", "H", "H", "H", "H", "H", "H", "H", "H", "H", "Hf", "Hf", "Hf", "Hf", "Hf", "Hf", "H", "H", "H", "H", "H", "H", "H", "H", "H", "H", "H", "H", "Hf", "Hf", "Hf", "Hf", "Hf", "Hf"], "cartesian_positions_angstrom": [[-1.886, 7.87, -15.677], [-2.511, 4.643, -15.615], [-5.073, 7.228, -15.627], [-4.442, 10.442, -15.573], [0.699, 5.278, -15.474], [0.058, 2.073, -15.442], [-3.853, 8.491, -14.32], [-7.034, 7.863, -14.262], [-4.489, 5.249, -14.303], [1.268, 3.396, -14.15], [-1.242, 5.937, -14.198], [-1.84, 2.707, -14.118], [-2.035, 7.765, -13.648], [-2.589, 4.564, -13.603], [-4.514, 10.352, -13.531], [-5.201, 7.162, -13.554], [0.551, 5.313, -13.399], [0.002, 2.022, -13.3], [-3.286, 6.348, -13.16], [-2.633, 9.586, -13.102], [-5.834, 9.015, -13.045], [2.292, 4.574, -12.784], [-0.863, 3.929, -11.597], [-0.39, 7.69, -11.552], [-6.957, 7.63, -11.44], [-3.535, 7.726, -11.396], [1.887, 3.892, -10.914], [0.001, 1.965, -10.36], [-0.106, 5.773, -10.274], [-3.849, 5.747, -10.174], [-3.768, 9.63, -10.121], [1.897, 5.76, -8.916], [1.917, 1.964, -8.863], [-1.946, 5.734, -8.813], [-5.722, 5.798, -8.755], [1.917, 3.871, -7.485], [-1.92, 3.817, -7.496], [-5.762, 7.734, -7.472], [-1.918, 7.68, -7.463], [0.004, 0.013, -6.126], [-0.007, 3.837, -6.127], [0.005, 7.678, -6.119], [-3.838, 7.706, -6.112], [0.0, 1.923, -4.76], [0.0, 5.77, -4.76], [-3.846, 5.77, -4.76], [-3.846, 9.616, -4.76], [-5.77, 5.77, -3.4], [1.923, 1.923, -3.4], [-1.923, 1.923, -3.4], [-1.923, 5.77, -3.4], [-5.77, 7.693, -2.04], [1.923, 3.846, -2.04], [-1.923, 3.846, -2.04], [-1.923, 7.693, -2.04], [0.0, 7.693, -0.68], [-3.846, 7.693, -0.68], [0.0, 0.0, -0.68], [0.0, 3.846, -0.68], [-3.846, 5.77, 0.68], [-3.846, 9.616, 0.68], [0.0, 1.923, 0.68], [0.0, 5.77, 0.68], [-1.923, 1.923, 2.04], [-1.923, 5.77, 2.04], [-1.923, 9.616, 2.04], [-5.77, 9.616, 2.04], [-1.923, 3.846, 3.4], [-1.923, 7.693, 3.4], [-5.77, 7.693, 3.4], [1.923, 3.846, 3.4], [0.0, 0.0, 4.76], [0.0, 3.846, 4.76], [-3.846, 3.846, 4.76], [-3.846, 7.693, 4.76], [-0.009, 1.94, 6.137], [0.017, 5.758, 6.119], [-3.868, 5.756, 6.108], [-3.84, 9.623, 6.116], [-1.923, 5.723, 7.421], [1.926, 1.964, 7.467], [-1.929, 9.588, 7.485], [-1.929, 1.948, 7.529], [-5.779, 7.732, 8.766], [-1.915, 7.583, 8.779], [1.901, 3.858, 8.896], [-1.979, 3.909, 8.909], [-3.837, 7.596, 10.078], [-7.636, 7.703, 10.197], [-0.134, 7.591, 10.304], [-0.021, 3.949, 10.365], [-1.999, 2.006, 10.83], [-3.44, 9.513, 11.307], [-4.565, 5.757, 11.338], [0.611, 1.959, 11.546], [-2.152, 5.008, 12.656], [1.166, 5.604, 12.697], [-4.79, 7.595, 13.038], [-1.599, 8.124, 13.008], [-4.062, 10.861, 13.126], [-0.308, 4.239, 13.154], [-3.546, 3.663, 13.182], [-2.934, 6.761, 13.424], [-5.333, 9.451, 13.536], [-6.059, 6.19, 13.613], [-0.894, 1.084, 13.596], [-0.98, 6.102, 13.988], [1.5, 3.592, 14.075], [-1.673, 3.0, 14.039], [-4.22, 5.428, 14.202], [-6.727, 8.126, 14.251], [-3.558, 8.678, 14.267], [-0.406, 4.245, 15.333], [0.232, 7.433, 15.347], [-2.98, 6.759, 15.468], [-5.527, 9.357, 15.577], [-2.345, 9.977, 15.635], [2.778, 4.892, 15.578], [-1.771, 2.93, 16.083], [1.404, 3.532, 16.153], [-4.32, 5.412, 16.205], [-1.1, 6.085, 16.067], [-6.887, 8.013, 16.265], [-3.685, 8.62, 16.272], [0.055, 2.196, 16.811], [-4.425, 10.499, 16.865], [-2.459, 4.749, 16.776], [0.726, 5.406, 16.752], [-5.041, 7.262, 16.899], [-1.826, 7.894, 16.85], [-1.882, 2.807, 18.131], [1.324, 3.441, 18.174], [-4.456, 5.334, 18.236], [-1.243, 6.003, 18.132], [-7.013, 7.902, 18.266], [-3.811, 8.532, 18.282], [-0.035, 2.089, 18.829], [-4.53, 10.399, 18.881], [-2.594, 4.649, 18.822], [0.608, 5.306, 18.789], [-5.17, 7.176, 18.922], [-1.961, 7.823, 18.89], [-5.883, 9.048, 19.524], [-2.677, 9.671, 19.576], [-0.744, 3.951, 19.44], [2.45, 4.584, 19.457], [-3.308, 6.471, 19.56], [-0.099, 7.138, 19.489], [-0.134, 1.977, 20.848], [-4.608, 10.299, 20.9], [-2.728, 4.563, 20.867], [0.487, 5.206, 20.826], [-5.271, 7.08, 20.952], [-2.079, 7.729, 20.931], [-5.97, 8.95, 21.531], [-2.768, 9.562, 21.61], [-0.879, 3.836, 21.454], [2.333, 4.476, 21.465], [-3.442, 6.379, 21.616], [-0.228, 7.047, 21.532]]}, "structure_relaxed_in_r2scan": {"lattice_angstrom": [[3.846, 3.846, 0.0], [-7.693, 7.693, 0.0], [2.812, -4.765, 37.762]], "species": ["H", "H", "H", "H", "H", "H", "H", "H", "H", "H", "H", "H", "Hf", "Hf", "Hf", "Hf", "Hf", "Hf", "H", "H", "H", "H", "Si", "Si", "Si", "Si", "Hf", "Si", "Si", "Si", "Si", "Si", "Si", "Si", "Si", "Si", "Si", "Si", "Si", "Si", "Si", "Si", "Si", "Si", "Si", "Si", "Si", "Si", "Si", "Si", "Si", "Si", "Si", "Si", "Si", "Si", "Si", "Si", "Si", "Si", "Si", "Si", "Si", "Si", "Si", "Si", "Si", "Si", "Si", "Si", "Si", "Si", "Si", "Si", "Si", "Si", "Si", "Si", "Si", "Si", "Si", "Si", "Si", "Si", "Si", "Si", "Si", "Si", "Si", "Si", "Si", "Hf", "Si", "Si", "Si", "H", "H", "H", "H", "H", "Hf", "Hf", "Hf", "Hf", "Hf", "Hf", "H", "H", "H", "H", "H", "H", "H", "H", "H", "H", "H", "H", "Hf", "Hf", "Hf", "Hf", "Hf", "Hf", "H", "H", "H", "H", "H", "H", "H", "H", "H", "H", "H", "H", "Hf", "Hf", "Hf", "Hf", "Hf", "Hf", "H", "H", "H", "H", "H", "H", "H", "H", "H", "H", "H", "H", "Hf", "Hf", "Hf", "Hf", "Hf", "Hf"], "cartesian_positions_angstrom": [[-1.88, 7.874, -15.69], [-2.49, 4.645, -15.613], [-5.082, 7.223, -15.614], [-4.44, 10.444, -15.598], [0.719, 5.27, -15.468], [0.071, 2.066, -15.45], [-3.873, 8.5, -14.32], [-7.006, 7.867, -14.26], [-4.502, 5.261, -14.305], [1.301, 3.392, -14.191], [-1.261, 5.922, -14.168], [-1.831, 2.681, -14.109], [-2.063, 7.778, -13.683], [-2.638, 4.545, -13.629], [-4.515, 10.377, -13.576], [-5.214, 7.17, -13.535], [0.553, 5.256, -13.402], [0.052, 2.045, -13.26], [-3.287, 6.338, -13.121], [-2.614, 9.6, -13.047], [-5.775, 9.035, -12.981], [2.36, 4.549, -12.841], [-1.003, 3.944, -11.594], [-0.476, 7.738, -11.544], [-6.951, 7.582, -11.407], [-3.513, 7.712, -11.373], [1.863, 3.845, -10.984], [-0.045, 1.958, -10.407], [-0.077, 5.783, -10.324], [-3.867, 5.749, -10.142], [-3.8, 9.596, -10.075], [1.88, 5.79, -8.927], [1.87, 1.919, -8.856], [-1.922, 5.714, -8.835], [-5.741, 5.799, -8.731], [1.903, 3.867, -7.522], [-1.908, 3.818, -7.483], [-5.781, 7.722, -7.433], [-1.912, 7.66, -7.472], [-0.028, 0.01, -6.125], [0.005, 3.84, -6.124], [0.009, 7.678, -6.123], [-3.833, 7.704, -6.113], [0.0, 1.923, -4.76], [0.0, 5.77, -4.76], [-3.846, 5.77, -4.76], [-3.846, 9.616, -4.76], [-5.77, 5.77, -3.4], [1.923, 1.923, -3.4], [-1.923, 1.923, -3.4], [-1.923, 5.77, -3.4], [-5.77, 7.693, -2.04], [1.923, 3.846, -2.04], [-1.923, 3.846, -2.04], [-1.923, 7.693, -2.04], [0.0, 7.693, -0.68], [-3.846, 7.693, -0.68], [0.0, 0.0, -0.68], [0.0, 3.846, -0.68], [-3.846, 5.77, 0.68], [-3.846, 9.616, 0.68], [0.0, 1.923, 0.68], [0.0, 5.77, 0.68], [-1.923, 1.923, 2.04], [-1.923, 5.77, 2.04], [-1.923, 9.616, 2.04], [-5.77, 9.616, 2.04], [-1.923, 3.846, 3.4], [-1.923, 7.693, 3.4], [-5.77, 7.693, 3.4], [1.923, 3.846, 3.4], [0.0, 0.0, 4.76], [0.0, 3.846, 4.76], [-3.846, 3.846, 4.76], [-3.846, 7.693, 4.76], [-0.022, 1.935, 6.141], [0.035, 5.76, 6.116], [-3.857, 5.758, 6.113], [-3.823, 9.62, 6.116], [-1.898, 5.731, 7.41], [1.932, 1.951, 7.442], [-1.915, 9.572, 7.5], [-1.934, 1.952, 7.553], [-5.775, 7.723, 8.76], [-1.871, 7.573, 8.802], [1.894, 3.825, 8.877], [-1.982, 3.93, 8.899], [-3.815, 7.603, 10.07], [-7.645, 7.694, 10.175], [-0.073, 7.629, 10.312], [-0.038, 3.913, 10.359], [-2.021, 1.975, 10.909], [-3.445, 9.527, 11.295], [-4.578, 5.782, 11.351], [0.659, 1.912, 11.551], [-2.171, 5.066, 12.675], [1.096, 5.638, 12.748], [-4.802, 7.626, 13.015], [-1.608, 8.117, 12.913], [-4.063, 10.928, 13.084], [-0.316, 4.242, 13.13], [-3.538, 3.682, 13.204], [-2.916, 6.804, 13.491], [-5.308, 9.495, 13.529], [-6.057, 6.241, 13.613], [-0.845, 1.149, 13.664], [-0.987, 6.138, 14.032], [1.53, 3.649, 14.078], [-1.688, 3.037, 14.083], [-4.227, 5.461, 14.206], [-6.698, 8.149, 14.254], [-3.54, 8.716, 14.269], [-0.405, 4.286, 15.357], [0.26, 7.454, 15.377], [-2.953, 6.79, 15.492], [-5.508, 9.374, 15.576], [-2.319, 10.011, 15.626], [2.788, 4.906, 15.617], [-1.74, 2.965, 16.114], [1.413, 3.539, 16.132], [-4.291, 5.437, 16.184], [-1.063, 6.125, 16.096], [-6.854, 8.051, 16.264], [-3.662, 8.67, 16.267], [0.071, 2.213, 16.827], [-4.41, 10.54, 16.862], [-2.437, 4.782, 16.776], [0.757, 5.418, 16.758], [-5.018, 7.301, 16.882], [-1.811, 7.936, 16.842], [-1.879, 2.798, 18.14], [1.329, 3.438, 18.161], [-4.461, 5.346, 18.211], [-1.246, 6.002, 18.145], [-7.031, 7.904, 18.265], [-3.821, 8.534, 18.268], [-0.034, 2.09, 18.836], [-4.539, 10.393, 18.871], [-2.602, 4.647, 18.812], [0.606, 5.298, 18.79], [-5.182, 7.179, 18.903], [-1.968, 7.83, 18.874], [-5.897, 9.043, 19.537], [-2.696, 9.679, 19.572], [-0.754, 3.945, 19.437], [2.455, 4.577, 19.449], [-3.323, 6.476, 19.527], [-0.112, 7.131, 19.48], [-0.171, 1.939, 20.842], [-4.64, 10.27, 20.885], [-2.769, 4.527, 20.846], [0.441, 5.167, 20.817], [-5.321, 7.07, 20.927], [-2.128, 7.706, 20.912], [-6.003, 8.938, 21.555], [-2.804, 9.539, 21.598], [-0.938, 3.796, 21.441], [2.284, 4.446, 21.454], [-3.499, 6.342, 21.565], [-0.274, 7.021, 21.509]]}}, {"contact_face": "(101)", "contact_strains_percent": [-1.6, -5.8], "area_angstrom2": 44.4, "formula": "H47Hf26Si51", "electron_barrier_eV": 0.2, "hole_barrier_eV": 0.92, "interface_energy_J_per_m2": 0.97, "rough_electron_barriers_at_the_semiconductors_upper_and_lower_faces_from_the_field_in_its_middle_eV": [0.48, -0.09], "depth_of_the_deepest_atom_whose_bonding_differs_from_the_bulks_angstrom": 4.1, "k_mesh": [6, 4, 1], "largest_force_eV_per_angstrom": 0.054, "relaxation_settled": true, "thickest_mixed_layer_angstrom": 0.6, "contact_atoms": 73, "contact_atoms_over_3.6_angstrom_from_the_semiconductors": 45, "structure_from_the_learned_potential": {"lattice_angstrom": [[3.846, 3.846, 0.0], [-7.693, 3.846, 0.0], [2.3, 2.012, 37.243]], "species": ["H", "H", "H", "H", "H", "H", "H", "H", "H", "H", "Hf", "Hf", "Hf", "Hf", "Hf", "H", "H", "H", "Si", "Si", "Si", "Hf", "Si", "Si", "Si", "Si", "Si", "Si", "Si", "Si", "Si", "Si", "Si", "Si", "Si", "Si", "Si", "Si", "Si", "Si", "Si", "Si", "Si", "Si", "Si", "Si", "Si", "Si", "Si", "Si", "Si", "Si", "Si", "Si", "Si", "Si", "Si", "Si", "Si", "Si", "Si", "Si", "Si", "Si", "Si", "Si", "Si", "Si", "Si", "Si", "H", "H", "H", "H", "Hf", "Hf", "Hf", "Hf", "Hf", "H", "H", "H", "H", "H", "H", "H", "H", "H", "H", "Hf", "Hf", "Hf", "Hf", "Hf", "H", "H", "H", "H", "H", "H", "H", "H", "H", "H", "Hf", "Hf", "Hf", "Hf", "Hf", "H", "H", "H", "H", "H", "H", "H", "H", "H", "H", "Hf", "Hf", "Hf", "Hf", "Hf"], "cartesian_positions_angstrom": [[-3.186, 3.463, -14.41], [-0.869, 1.148, -14.34], [-0.086, 4.246, -14.337], [-2.428, 6.512, -14.209], [-5.515, 5.752, -14.183], [-2.648, 1.628, -13.104], [0.446, 2.413, -13.042], [-1.878, 4.696, -13.04], [-5.102, 3.947, -12.944], [-4.2, 6.914, -12.937], [-3.264, 3.414, -12.402], [-0.863, 1.083, -12.292], [-0.093, 4.191, -12.23], [-2.441, 6.354, -12.039], [-5.553, 5.705, -11.948], [-1.515, 2.897, -11.731], [1.692, 3.742, -11.468], [-6.892, 4.214, -11.348], [-3.727, 4.775, -10.186], [-3.837, 2.169, -10.131], [-0.041, 2.552, -10.066], [-3.835, 7.61, -9.47], [-5.712, 5.697, -8.96], [-1.902, 5.713, -8.886], [-1.945, 1.954, -8.783], [1.935, 3.815, -7.493], [-5.798, 3.81, -7.485], [-1.902, 3.854, -7.433], [-3.849, 3.853, -6.129], [3.837, 3.845, -6.104], [0.017, 3.842, -6.115], [-3.846, 5.77, -4.76], [0.0, 1.923, -4.76], [0.0, 5.77, -4.76], [-1.923, 1.923, -3.4], [-1.923, 5.77, -3.4], [1.923, 1.923, -3.4], [-1.923, 3.846, -2.04], [-5.77, 3.846, -2.04], [1.923, 3.846, -2.04], [3.846, 3.846, -0.68], [0.0, 3.846, -0.68], [-3.846, 3.846, -0.68], [0.0, 1.923, 0.68], [0.0, 5.77, 0.68], [-3.846, 5.77, 0.68], [-1.923, 5.77, 2.04], [1.923, 1.923, 2.04], [-1.923, 1.923, 2.04], [-5.77, 3.846, 3.4], [1.923, 3.846, 3.4], [-1.923, 3.846, 3.4], [0.0, 3.846, 4.76], [-3.846, 3.846, 4.76], [0.0, 0.0, 4.76], [-0.019, 5.762, 6.121], [-3.847, 5.775, 6.136], [0.015, 1.924, 6.114], [-1.922, 1.876, 7.436], [1.923, 1.986, 7.504], [-1.932, 5.738, 7.517], [-5.798, 3.888, 8.798], [-1.923, 3.725, 8.826], [1.9, 3.911, 8.923], [-3.867, 3.763, 10.131], [0.021, 0.081, 10.222], [-0.061, 3.82, 10.287], [-3.432, 5.72, 11.314], [-0.846, 5.779, 11.392], [0.478, 1.936, 11.647], [-2.519, 1.406, 12.853], [-5.036, 3.792, 12.98], [-1.921, 4.434, 13.112], [-4.152, 6.97, 13.133], [-0.073, 3.936, 13.478], [-3.244, 3.129, 13.583], [-5.405, 5.576, 13.646], [-2.399, 6.27, 13.732], [-0.857, 0.969, 13.793], [1.652, 3.462, 14.448], [-1.435, 2.753, 14.433], [-6.735, 4.254, 14.498], [-0.624, 5.663, 14.467], [-3.705, 4.933, 14.498], [-0.133, 3.937, 15.68], [-3.229, 3.164, 15.693], [-5.524, 5.475, 15.756], [-0.897, 0.877, 15.803], [-2.458, 6.241, 15.796], [-0.671, 5.696, 16.501], [-1.454, 2.657, 16.504], [-6.827, 4.164, 16.566], [-3.765, 4.925, 16.537], [1.614, 3.397, 16.531], [1.092, 5.176, 17.277], [0.305, 2.095, 17.294], [-5.063, 3.609, 17.309], [-1.99, 4.406, 17.286], [-4.308, 6.696, 17.315], [-0.738, 5.64, 18.571], [-1.502, 2.566, 18.566], [-6.908, 4.079, 18.609], [-3.83, 4.858, 18.595], [1.564, 3.323, 18.583], [1.031, 5.101, 19.324], [0.254, 2.007, 19.35], [-5.141, 3.545, 19.367], [-2.055, 4.331, 19.332], [-4.378, 6.616, 19.374], [2.787, 4.547, 20.115], [-5.685, 5.304, 20.154], [-3.359, 3.017, 20.101], [-0.279, 3.79, 20.074], [-2.606, 6.08, 20.137], [0.987, 5.032, 21.374], [0.214, 1.922, 21.406], [-5.208, 3.46, 21.431], [-2.11, 4.27, 21.389], [-4.456, 6.532, 21.436], [2.746, 4.47, 22.177], [-5.744, 5.202, 22.242], [-3.411, 2.957, 22.144], [-0.332, 3.703, 22.098], [-2.701, 6.015, 22.206]]}, "structure_relaxed_in_r2scan": {"lattice_angstrom": [[3.846, 3.846, 0.0], [-7.693, 3.846, 0.0], [2.38, 2.079, 37.263]], "species": ["H", "H", "H", "H", "H", "H", "H", "H", "H", "H", "Hf", "Hf", "Hf", "Hf", "Hf", "H", "H", "H", "Si", "Si", "Si", "Hf", "Si", "Si", "Si", "Si", "Si", "Si", "Si", "Si", "Si", "Si", "Si", "Si", "Si", "Si", "Si", "Si", "Si", "Si", "Si", "Si", "Si", "Si", "Si", "Si", "Si", "Si", "Si", "Si", "Si", "Si", "Si", "Si", "Si", "Si", "Si", "Si", "Si", "Si", "Si", "Si", "Si", "Si", "Si", "Si", "Si", "Si", "Si", "Si", "H", "H", "H", "H", "Hf", "Hf", "Hf", "Hf", "Hf", "H", "H", "H", "H", "H", "H", "H", "H", "H", "H", "Hf", "Hf", "Hf", "Hf", "Hf", "H", "H", "H", "H", "H", "H", "H", "H", "H", "H", "Hf", "Hf", "Hf", "Hf", "Hf", "H", "H", "H", "H", "H", "H", "H", "H", "H", "H", "Hf", "Hf", "Hf", "Hf", "Hf"], "cartesian_positions_angstrom": [[-3.232, 3.458, -14.386], [-0.908, 1.133, -14.312], [-0.129, 4.231, -14.323], [-2.472, 6.517, -14.206], [-5.56, 5.747, -14.199], [-2.694, 1.637, -13.086], [0.434, 2.418, -13.013], [-1.92, 4.717, -13.034], [-5.127, 3.996, -12.924], [-4.234, 6.971, -12.942], [-3.304, 3.426, -12.366], [-0.906, 1.127, -12.249], [-0.141, 4.186, -12.229], [-2.46, 6.392, -12.041], [-5.539, 5.763, -11.891], [-1.548, 2.915, -11.673], [1.647, 3.785, -11.436], [-6.895, 4.295, -11.388], [-3.695, 4.769, -10.162], [-3.782, 2.076, -10.147], [-0.043, 2.581, -10.015], [-3.84, 7.608, -9.545], [-5.701, 5.672, -9.001], [-1.887, 5.733, -8.915], [-1.935, 1.934, -8.733], [1.942, 3.791, -7.482], [-5.772, 3.8, -7.483], [-1.899, 3.872, -7.442], [-3.84, 3.858, -6.121], [3.856, 3.841, -6.11], [0.02, 3.836, -6.114], [-3.846, 5.77, -4.76], [0.0, 1.923, -4.76], [0.0, 5.77, -4.76], [-1.923, 1.923, -3.4], [-1.923, 5.77, -3.4], [1.923, 1.923, -3.4], [-1.923, 3.846, -2.04], [-5.77, 3.846, -2.04], [1.923, 3.846, -2.04], [3.846, 3.846, -0.68], [0.0, 3.846, -0.68], [-3.846, 3.846, -0.68], [0.0, 1.923, 0.68], [0.0, 5.77, 0.68], [-3.846, 5.77, 0.68], [-1.923, 5.77, 2.04], [1.923, 1.923, 2.04], [-1.923, 1.923, 2.04], [-5.77, 3.846, 3.4], [1.923, 3.846, 3.4], [-1.923, 3.846, 3.4], [0.0, 3.846, 4.76], [-3.846, 3.846, 4.76], [0.0, 0.0, 4.76], [-0.03, 5.76, 6.119], [-3.851, 5.772, 6.137], [0.007, 1.919, 6.107], [-1.93, 1.871, 7.423], [1.908, 1.974, 7.497], [-1.936, 5.724, 7.526], [-5.823, 3.874, 8.797], [-1.918, 3.71, 8.827], [1.865, 3.9, 8.903], [-3.872, 3.732, 10.114], [-0.022, 0.065, 10.213], [-0.068, 3.78, 10.307], [-3.484, 5.7, 11.287], [-0.881, 5.761, 11.373], [0.562, 1.894, 11.625], [-2.518, 1.415, 12.801], [-5.052, 3.762, 12.961], [-1.914, 4.418, 13.027], [-4.174, 6.946, 13.091], [-0.064, 3.929, 13.461], [-3.241, 3.13, 13.559], [-5.434, 5.554, 13.627], [-2.408, 6.25, 13.683], [-0.865, 0.959, 13.778], [1.647, 3.452, 14.424], [-1.435, 2.743, 14.409], [-6.753, 4.223, 14.48], [-0.632, 5.663, 14.452], [-3.713, 4.923, 14.462], [-0.137, 3.945, 15.662], [-3.217, 3.168, 15.67], [-5.536, 5.47, 15.748], [-0.899, 0.879, 15.779], [-2.456, 6.239, 15.77], [-0.672, 5.71, 16.473], [-1.444, 2.665, 16.486], [-6.825, 4.164, 16.543], [-3.762, 4.925, 16.506], [1.618, 3.401, 16.493], [1.099, 5.18, 17.262], [0.317, 2.098, 17.291], [-5.061, 3.617, 17.305], [-1.985, 4.414, 17.276], [-4.306, 6.696, 17.306], [-0.725, 5.668, 18.567], [-1.492, 2.592, 18.558], [-6.896, 4.104, 18.607], [-3.814, 4.885, 18.586], [1.579, 3.35, 18.579], [1.052, 5.129, 19.337], [0.269, 2.035, 19.357], [-5.118, 3.574, 19.377], [-2.037, 4.362, 19.344], [-4.36, 6.642, 19.391], [2.807, 4.576, 20.141], [-5.666, 5.333, 20.172], [-3.341, 3.044, 20.121], [-0.256, 3.816, 20.1], [-2.582, 6.11, 20.159], [1.007, 5.086, 21.401], [0.234, 1.979, 21.426], [-5.174, 3.517, 21.452], [-2.081, 4.32, 21.41], [-4.418, 6.589, 21.462], [2.775, 4.525, 22.224], [-5.713, 5.264, 22.265], [-3.381, 3.016, 22.196], [-0.301, 3.758, 22.154], [-2.658, 6.074, 22.25]]}}, {"contact_face": "(211)", "contact_strains_percent": [0.9, -0.7], "area_angstrom2": 88.8, "formula": "H87Hf46Si110", "electron_barrier_eV": 0.35, "hole_barrier_eV": 0.77, "interface_energy_J_per_m2": 1.47, "k_mesh": [4, 2, 1], "largest_force_eV_per_angstrom": 0.062, "relaxation_settled": true, "thickest_mixed_layer_angstrom": 1.5, "contact_atoms": 133, "contact_atoms_over_3.6_angstrom_from_the_semiconductors": 77, "structure_from_the_learned_potential": {"lattice_angstrom": [[-7.693, 0.0, 0.0], [-3.846, -11.539, 0.0], [1.951, -1.656, 38.25]], "species": ["Hf", "Hf", "Hf", "Hf", "Hf", "H", "H", "H", "H", "H", "H", "H", "H", "H", "H", "Hf", "Hf", "Hf", "Hf", "Hf", "H", "H", "H", "H", "H", "H", "H", "H", "H", "H", "Hf", "Hf", "Hf", "H", "Hf", "Hf", "H", "H", "H", "H", "Si", "Si", "Si", "Si", "Si", "Si", "Si", "Si", "Si", "Si", "Si", "Si", "Si", "Si", "Si", "Si", "Si", "Si", "Si", "Si", "Si", "Si", "Si", "Si", "Si", "Si", "Si", "Si", "Si", "Si", "Si", "Si", "Si", "Si", "Si", "Si", "Si", "Si", "Si", "Si", "Si", "Si", "Si", "Si", "Si", "Si", "Si", "Si", "Si", "Si", "Si", "Si", "Si", "Si", "Si", "Si", "Si", "Si", "Si", "Si", "Si", "Si", "Si", "Si", "Si", "Si", "Si", "Si", "Si", "Si", "Si", "Si", "Si", "Si", "Si", "Si", "Si", "Si", "Si", "Si", "Si", "Si", "Si", "Si", "Si", "Si", "Si", "Si", "Si", "Si", "Si", "Si", "Si", "Si", "Si", "Si", "Si", "Si", "Si", "Si", "Si", "Si", "Si", "Si", "Hf", "Si", "Si", "Si", "Si", "Si", "Si", "H", "Hf", "Hf", "Hf", "H", "H", "Hf", "Hf", "Hf", "H", "H", "H", "H", "H", "H", "H", "H", "Hf", "Hf", "Hf", "Hf", "H", "H", "H", "H", "H", "H", "H", "H", "H", "H", "H", "Hf", "Hf", "Hf", "Hf", "Hf", "H", "H", "H", "H", "H", "H", "H", "H", "H", "H", "Hf", "Hf", "Hf", "Hf", "Hf", "H", "H", "H", "H", "H", "H", "H", "H", "H", "H", "Hf", "Hf", "Hf", "Hf", "Hf", "H", "H", "H", "H", "H", "H", "H", "H", "H", "H", "Hf", "Hf", "Hf", "Hf", "Hf", "H", "H", "H", "H", "H", "H", "H", "H", "H", "H"], "cartesian_positions_angstrom": [[-5.331, -5.994, -15.308], [-3.01, -3.661, -15.314], [-9.903, -10.6, -15.268], [-7.637, -8.3, -15.192], [-0.704, -1.35, -15.208], [-6.78, -2.567, -14.969], [-4.46, -0.262, -14.891], [-9.2, -4.95, -14.908], [-3.795, -7.224, -14.868], [-6.074, -9.554, -14.829], [-3.838, -5.139, -14.197], [-6.827, -0.532, -14.166], [-6.078, -7.459, -14.146], [-1.558, -2.949, -14.176], [-8.465, -9.858, -14.127], [-7.574, -4.121, -13.919], [-5.213, -1.744, -13.776], [-4.533, -8.753, -13.691], [-6.788, -11.141, -13.654], [-2.34, -6.402, -13.635], [-6.069, -5.431, -13.52], [-3.716, -3.12, -13.47], [-10.684, -10.166, -13.415], [-10.408, -8.243, -13.28], [-7.954, -1.986, -13.22], [-7.356, -8.734, -13.156], [-8.35, -5.648, -13.026], [-6.018, -3.294, -12.909], [-3.643, -1.184, -12.723], [-5.311, -10.217, -12.634], [-7.063, -6.938, -12.335], [-4.599, -4.551, -12.353], [-7.706, -0.112, -12.321], [-2.652, -4.721, -12.302], [-9.118, -9.312, -12.225], [-2.019, -2.482, -12.188], [-5.937, -0.858, -12.121], [-9.047, -7.307, -12.036], [-7.773, -10.662, -12.021], [-1.922, -0.513, -11.89], [-4.442, -7.135, -11.476], [-7.335, -4.23, -11.236], [-3.785, -9.384, -10.523], [-7.68, -2.071, -10.267], [-3.988, -2.887, -10.246], [-7.483, -8.613, -10.167], [-3.992, -5.411, -9.834], [-7.682, -6.113, -9.79], [-9.525, -9.429, -9.084], [-1.996, -2.1, -9.006], [-5.645, -9.51, -8.979], [-5.757, -1.984, -8.915], [-1.995, -5.782, -8.692], [-5.817, -5.757, -8.478], [-1.955, -0.023, -7.711], [-9.545, -11.468, -7.697], [-9.648, -7.727, -7.442], [-1.933, -3.837, -7.424], [-5.696, -7.772, -7.361], [-5.827, -3.753, -7.345], [-7.691, -7.72, -6.114], [-7.735, -3.825, -6.052], [-3.813, -7.716, -6.044], [-3.859, -3.829, -6.088], [-3.829, 0.016, -6.215], [0.011, 0.001, -6.273], [-7.693, -5.77, -4.76], [-7.693, -1.923, -4.76], [-3.846, -5.77, -4.76], [-3.846, -1.923, -4.76], [-7.693, -9.616, -4.76], [-3.846, -9.616, -4.76], [-5.77, -9.616, -3.4], [-5.77, -5.77, -3.4], [-9.616, -9.616, -3.4], [-1.923, -5.77, -3.4], [-1.923, -1.923, -3.4], [-5.77, -1.923, -3.4], [-5.77, -7.693, -2.04], [-5.77, -3.846, -2.04], [-9.616, -7.693, -2.04], [-1.923, -3.846, -2.04], [-1.923, 0.0, -2.04], [-5.77, 0.0, -2.04], [0.0, 0.0, -0.68], [-3.846, -7.693, -0.68], [-3.846, 0.0, -0.68], [-7.693, -7.693, -0.68], [-7.693, -3.846, -0.68], [-3.846, -3.846, -0.68], [-3.846, -9.616, 0.68], [-3.846, -5.77, 0.68], [-7.693, -9.616, 0.68], [-7.693, -5.77, 0.68], [-7.693, -1.923, 0.68], [-3.846, -1.923, 0.68], [-5.77, -1.923, 2.04], [-9.616, -9.616, 2.04], [-1.923, -1.923, 2.04], [-5.77, -9.616, 2.04], [-5.77, -5.77, 2.04], [-1.923, -5.77, 2.04], [-5.77, 0.0, 3.4], [-9.616, -7.693, 3.4], [-1.923, 0.0, 3.4], [-5.77, -7.693, 3.4], [-5.77, -3.846, 3.4], [-1.923, -3.846, 3.4], [-3.846, -3.846, 4.76], [-3.846, 0.0, 4.76], [-7.693, -3.846, 4.76], [0.0, 0.0, 4.76], [-3.846, -7.693, 4.76], [-7.693, -7.693, 4.76], [-3.843, -1.919, 6.137], [-7.699, -9.618, 6.136], [-7.715, -1.919, 6.123], [-3.812, -9.616, 6.129], [-3.832, -5.774, 6.113], [-7.718, -5.775, 6.102], [-5.785, -5.795, 7.407], [-5.748, -9.639, 7.454], [-5.792, -1.898, 7.466], [-9.614, -5.774, 7.505], [-1.924, -1.983, 7.531], [-9.605, -9.554, 7.549], [-5.876, -3.867, 8.719], [-5.74, -7.71, 8.765], [-1.891, -0.018, 8.83], [-9.59, -11.513, 8.862], [-1.984, -3.909, 8.932], [-9.564, -7.629, 8.961], [-4.052, -3.884, 10.132], [-3.893, -7.615, 10.203], [-3.787, -0.039, 10.205], [-7.681, -3.954, 10.214], [-3.841, -11.509, 10.236], [-7.549, -7.675, 10.256], [-4.087, -1.974, 11.485], [-7.745, -1.992, 11.523], [-4.597, -5.745, 11.532], [-7.397, -9.67, 11.568], [-3.832, -9.508, 11.61], [-7.22, -5.802, 11.681], [-5.892, -0.089, 12.358], [-9.352, -8.796, 12.449], [-2.053, -2.57, 12.544], [-2.923, -4.758, 13.106], [-5.618, -9.481, 13.148], [-6.734, -2.334, 13.667], [-4.041, -6.818, 13.766], [-3.173, -0.353, 13.83], [-6.127, -4.952, 14.062], [-8.893, -6.702, 14.118], [-1.298, -0.498, 14.185], [-5.018, -0.361, 14.186], [-8.128, -4.752, 14.239], [-4.033, -2.254, 14.243], [-3.273, -9.312, 14.4], [-7.832, -10.165, 14.413], [-7.505, -8.198, 14.692], [-2.736, -3.545, 15.137], [-7.136, -6.263, 15.26], [-9.582, -8.277, 15.299], [-4.875, -3.927, 15.366], [-2.449, -1.683, 15.405], [-4.004, -10.839, 15.412], [-9.577, -10.25, 15.447], [-8.572, -3.143, 15.562], [-5.787, -7.714, 15.534], [-6.276, -0.586, 15.777], [-3.403, -5.198, 15.825], [-6.265, -11.203, 15.842], [-0.555, -1.102, 15.89], [-6.989, -4.31, 16.019], [-9.485, -6.439, 16.084], [-4.786, -1.902, 16.145], [-4.152, -8.806, 16.127], [-6.519, -9.174, 16.734], [-4.21, -6.814, 16.808], [-7.113, -2.216, 16.838], [-1.767, -4.471, 16.864], [-8.645, -11.341, 16.886], [-4.944, -10.328, 17.156], [-3.283, -1.06, 17.179], [-7.913, -5.728, 17.176], [-5.605, -3.419, 17.211], [-10.267, -7.995, 17.197], [-7.157, -0.05, 17.543], [-1.704, -2.401, 17.454], [-4.084, -4.671, 17.637], [-6.393, -7.044, 17.444], [-8.759, -9.292, 17.547], [-4.08, -2.586, 18.31], [-6.403, -4.947, 18.286], [-8.734, -7.227, 18.271], [-3.372, -9.546, 18.282], [-1.767, -0.321, 18.286], [-4.89, -6.236, 18.627], [-7.208, -8.523, 18.567], [-9.485, -10.787, 18.658], [-7.917, -1.589, 18.636], [-2.523, -3.849, 18.649], [-6.372, -2.851, 19.012], [-8.692, -5.165, 18.987], [-3.353, -7.487, 19.008], [-5.656, -9.781, 18.982], [-4.091, -0.527, 19.003], [-3.348, -5.402, 19.706], [-5.686, -7.74, 19.721], [-7.962, -10.014, 19.746], [-6.425, -0.777, 19.77], [-8.696, -3.09, 19.74], [-4.138, -9.008, 20.089], [-6.412, -11.285, 20.086], [-4.871, -2.035, 20.108], [-7.165, -4.377, 20.087], [-9.508, -6.684, 20.071], [-5.644, -5.665, 20.443], [-7.969, -7.97, 20.424], [-10.27, -10.253, 20.472], [-0.998, -1.003, 20.45], [-3.309, -3.298, 20.441], [-10.287, -8.207, 21.164], [-4.91, -10.5, 21.223], [-3.331, -1.256, 21.185], [-5.661, -3.557, 21.188], [-7.969, -5.897, 21.152], [-7.201, -0.219, 21.594], [-1.777, -2.516, 21.547], [-4.108, -4.826, 21.496], [-6.46, -7.201, 21.533], [-8.74, -9.465, 21.567], [-4.912, -8.459, 21.895], [-7.178, -10.723, 21.903], [-5.657, -1.5, 21.917], [-7.929, -3.799, 21.879], [-2.589, -6.115, 21.856], [-9.517, -10.961, 22.712], [-7.97, -1.735, 22.695], [-2.588, -4.035, 22.606], [-4.892, -6.365, 22.536], [-7.257, -8.676, 22.754]]}, "structure_relaxed_in_r2scan": {"lattice_angstrom": [[-7.693, 0.0, 0.0], [-3.846, -11.539, 0.0], [1.973, -1.704, 38.331]], "species": ["Hf", "Hf", "Hf", "Hf", "Hf", "H", "H", "H", "H", "H", "H", "H", "H", "H", "H", "Hf", "Hf", "Hf", "Hf", "Hf", "H", "H", "H", "H", "H", "H", "H", "H", "H", "H", "Hf", "Hf", "Hf", "H", "Hf", "Hf", "H", "H", "H", "H", "Si", "Si", "Si", "Si", "Si", "Si", "Si", "Si", "Si", "Si", "Si", "Si", "Si", "Si", "Si", "Si", "Si", "Si", "Si", "Si", "Si", "Si", "Si", "Si", "Si", "Si", "Si", "Si", "Si", "Si", "Si", "Si", "Si", "Si", "Si", "Si", "Si", "Si", "Si", "Si", "Si", "Si", "Si", "Si", "Si", "Si", "Si", "Si", "Si", "Si", "Si", "Si", "Si", "Si", "Si", "Si", "Si", "Si", "Si", "Si", "Si", "Si", "Si", "Si", "Si", "Si", "Si", "Si", "Si", "Si", "Si", "Si", "Si", "Si", "Si", "Si", "Si", "Si", "Si", "Si", "Si", "Si", "Si", "Si", "Si", "Si", "Si", "Si", "Si", "Si", "Si", "Si", "Si", "Si", "Si", "Si", "Si", "Si", "Si", "Si", "Si", "Si", "Si", "Si", "Hf", "Si", "Si", "Si", "Si", "Si", "Si", "H", "Hf", "Hf", "Hf", "H", "H", "Hf", "Hf", "Hf", "H", "H", "H", "H", "H", "H", "H", "H", "Hf", "Hf", "Hf", "Hf", "H", "H", "H", "H", "H", "H", "H", "H", "H", "H", "H", "Hf", "Hf", "Hf", "Hf", "Hf", "H", "H", "H", "H", "H", "H", "H", "H", "H", "H", "Hf", "Hf", "Hf", "Hf", "Hf", "H", "H", "H", "H", "H", "H", "H", "H", "H", "H", "Hf", "Hf", "Hf", "Hf", "Hf", "H", "H", "H", "H", "H", "H", "H", "H", "H", "H", "Hf", "Hf", "Hf", "Hf", "Hf", "H", "H", "H", "H", "H", "H", "H", "H", "H", "H"], "cartesian_positions_angstrom": [[-5.327, -5.987, -15.32], [-3.002, -3.676, -15.325], [-9.892, -10.608, -15.261], [-7.624, -8.297, -15.198], [-0.684, -1.377, -15.224], [-6.773, -2.596, -14.996], [-4.434, -0.28, -14.93], [-9.168, -4.954, -14.936], [-3.76, -7.224, -14.885], [-6.06, -9.581, -14.857], [-3.834, -5.178, -14.218], [-6.817, -0.561, -14.192], [-6.038, -7.48, -14.169], [-1.547, -2.964, -14.214], [-8.429, -9.861, -14.183], [-7.564, -4.156, -13.928], [-5.206, -1.768, -13.822], [-4.468, -8.765, -13.735], [-6.75, -11.181, -13.645], [-2.275, -6.422, -13.69], [-6.071, -5.45, -13.544], [-3.732, -3.138, -13.5], [-10.68, -10.123, -13.446], [-10.485, -8.145, -13.067], [-7.964, -2.022, -13.197], [-7.307, -8.765, -13.158], [-8.351, -5.632, -12.995], [-6.012, -3.31, -12.962], [-3.649, -1.206, -12.764], [-5.254, -10.241, -12.718], [-7.072, -6.955, -12.371], [-4.61, -4.598, -12.353], [-7.67, -0.149, -12.373], [-2.639, -4.729, -12.28], [-9.051, -9.309, -12.335], [-2.035, -2.55, -12.25], [-6.008, -1.129, -12.146], [-9.038, -7.282, -12.051], [-7.682, -10.648, -12.022], [-1.937, -0.517, -12.006], [-4.522, -7.161, -11.482], [-7.305, -4.223, -11.269], [-3.797, -9.386, -10.528], [-7.708, -2.053, -10.287], [-4.009, -2.931, -10.26], [-7.535, -8.596, -10.168], [-3.947, -5.425, -9.837], [-7.662, -6.109, -9.802], [-9.547, -9.43, -9.065], [-2.016, -2.084, -9.014], [-5.674, -9.502, -8.998], [-5.77, -1.983, -8.932], [-1.964, -5.78, -8.673], [-5.79, -5.764, -8.492], [-1.975, -0.014, -7.712], [-9.557, -11.476, -7.685], [-9.65, -7.727, -7.425], [-1.929, -3.821, -7.426], [-5.699, -7.776, -7.366], [-5.829, -3.753, -7.355], [-7.689, -7.718, -6.109], [-7.735, -3.826, -6.049], [-3.817, -7.715, -6.037], [-3.859, -3.829, -6.09], [-3.837, 0.02, -6.207], [-0.004, 0.006, -6.274], [-7.693, -5.77, -4.76], [-7.693, -1.923, -4.76], [-3.846, -5.77, -4.76], [-3.846, -1.923, -4.76], [-7.693, -9.616, -4.76], [-3.846, -9.616, -4.76], [-5.77, -9.616, -3.4], [-5.77, -5.77, -3.4], [-9.616, -9.616, -3.4], [-1.923, -5.77, -3.4], [-1.923, -1.923, -3.4], [-5.77, -1.923, -3.4], [-5.77, -7.693, -2.04], [-5.77, -3.846, -2.04], [-9.616, -7.693, -2.04], [-1.923, -3.846, -2.04], [-1.923, 0.0, -2.04], [-5.77, 0.0, -2.04], [0.0, 0.0, -0.68], [-3.846, -7.693, -0.68], [-3.846, 0.0, -0.68], [-7.693, -7.693, -0.68], [-7.693, -3.846, -0.68], [-3.846, -3.846, -0.68], [-3.846, -9.616, 0.68], [-3.846, -5.77, 0.68], [-7.693, -9.616, 0.68], [-7.693, -5.77, 0.68], [-7.693, -1.923, 0.68], [-3.846, -1.923, 0.68], [-5.77, -1.923, 2.04], [-9.616, -9.616, 2.04], [-1.923, -1.923, 2.04], [-5.77, -9.616, 2.04], [-5.77, -5.77, 2.04], [-1.923, -5.77, 2.04], [-5.77, 0.0, 3.4], [-9.616, -7.693, 3.4], [-1.923, 0.0, 3.4], [-5.77, -7.693, 3.4], [-5.77, -3.846, 3.4], [-1.923, -3.846, 3.4], [-3.846, -3.846, 4.76], [-3.846, 0.0, 4.76], [-7.693, -3.846, 4.76], [0.0, 0.0, 4.76], [-3.846, -7.693, 4.76], [-7.693, -7.693, 4.76], [-3.845, -1.92, 6.135], [-7.709, -9.613, 6.124], [-7.723, -1.922, 6.113], [-3.818, -9.611, 6.121], [-3.828, -5.773, 6.117], [-7.711, -5.775, 6.101], [-5.781, -5.795, 7.412], [-5.76, -9.612, 7.434], [-5.803, -1.899, 7.451], [-9.603, -5.767, 7.505], [-1.924, -1.978, 7.529], [-9.61, -9.542, 7.539], [-5.878, -3.862, 8.715], [-5.735, -7.707, 8.779], [-1.911, 0.011, 8.791], [-9.617, -11.51, 8.83], [-1.977, -3.901, 8.939], [-9.549, -7.619, 8.959], [-4.052, -3.902, 10.13], [-3.874, -7.618, 10.215], [-3.815, -0.052, 10.149], [-7.669, -3.958, 10.233], [-3.877, -11.51, 10.198], [-7.539, -7.698, 10.283], [-4.1, -1.982, 11.446], [-7.733, -1.961, 11.506], [-4.605, -5.756, 11.562], [-7.451, -9.724, 11.583], [-3.89, -9.523, 11.614], [-7.183, -5.808, 11.698], [-5.869, -0.069, 12.349], [-9.393, -8.712, 12.369], [-2.062, -2.541, 12.492], [-2.965, -4.758, 13.094], [-5.592, -9.531, 13.244], [-6.716, -2.355, 13.696], [-4.067, -6.856, 13.842], [-3.159, -0.366, 13.752], [-6.097, -4.948, 14.094], [-8.902, -6.68, 14.123], [-1.288, -0.494, 14.192], [-5.006, -0.379, 14.162], [-8.11, -4.709, 14.237], [-4.018, -2.234, 14.212], [-3.232, -9.363, 14.402], [-7.87, -10.171, 14.287], [-7.571, -8.223, 14.698], [-2.681, -3.589, 14.999], [-7.192, -6.273, 15.288], [-9.634, -8.229, 15.341], [-4.856, -3.884, 15.375], [-2.459, -1.681, 15.43], [-3.991, -10.847, 15.454], [-9.507, -10.252, 15.441], [-8.561, -3.123, 15.564], [-5.858, -7.725, 15.524], [-6.257, -0.535, 15.773], [-3.418, -5.154, 15.824], [-6.213, -11.19, 15.931], [-0.448, -1.189, 15.736], [-6.998, -4.293, 16.056], [-9.497, -6.414, 16.095], [-4.781, -1.863, 16.128], [-4.178, -8.785, 16.11], [-6.481, -9.16, 16.81], [-4.202, -6.766, 16.84], [-7.111, -2.177, 16.864], [-1.792, -4.445, 16.856], [-8.676, -11.319, 16.964], [-4.889, -10.278, 17.209], [-3.297, -1.005, 17.18], [-7.943, -5.717, 17.189], [-5.602, -3.382, 17.189], [-10.286, -7.947, 17.209], [-7.161, -0.05, 17.582], [-1.728, -2.358, 17.497], [-4.111, -4.663, 17.64], [-6.426, -7.032, 17.47], [-8.786, -9.269, 17.582], [-4.08, -2.57, 18.312], [-6.412, -4.918, 18.29], [-8.742, -7.222, 18.278], [-3.349, -9.508, 18.319], [-1.755, -0.301, 18.295], [-4.912, -6.22, 18.644], [-7.224, -8.53, 18.6], [-9.496, -10.775, 18.708], [-7.926, -1.582, 18.682], [-2.532, -3.845, 18.649], [-6.37, -2.852, 19.037], [-8.702, -5.165, 19.013], [-3.369, -7.47, 19.036], [-5.652, -9.774, 19.027], [-4.094, -0.534, 19.033], [-3.347, -5.404, 19.728], [-5.684, -7.74, 19.753], [-7.96, -10.021, 19.796], [-6.417, -0.795, 19.811], [-8.701, -3.103, 19.77], [-4.135, -9.013, 20.139], [-6.409, -11.297, 20.13], [-4.859, -2.065, 20.146], [-7.159, -4.385, 20.117], [-9.514, -6.694, 20.106], [-5.639, -5.676, 20.477], [-7.963, -7.984, 20.469], [-10.27, -10.272, 20.529], [-0.997, -1.023, 20.5], [-3.293, -3.327, 20.477], [-10.269, -8.226, 21.207], [-4.886, -10.529, 21.265], [-3.321, -1.288, 21.24], [-5.642, -3.595, 21.228], [-7.967, -5.918, 21.189], [-7.174, -0.26, 21.653], [-1.758, -2.564, 21.609], [-4.081, -4.872, 21.542], [-6.447, -7.218, 21.582], [-8.721, -9.5, 21.63], [-4.902, -8.488, 21.956], [-7.161, -10.765, 21.984], [-5.629, -1.551, 21.977], [-7.92, -3.847, 21.945], [-2.566, -6.161, 21.908], [-9.474, -11.02, 22.734], [-7.936, -1.797, 22.734], [-2.55, -4.093, 22.644], [-4.86, -6.411, 22.574], [-7.205, -8.714, 22.746]]}}], "notes_on_the_results": {"notes": ["the chemical potentials given are in the middle of the range that the two crystals allow; the search could add or remove atoms at those, as if from a reservoir, and the interface energy includes what that gained; had the two crystals been their only source, with pure elements left over, the same cells would give about 1.6 J/m², or less if those elements reacted in turn", "at electron barriers under 0.11 eV the Fermi level is inside r²SCAN's own conduction band, whose electrons may hold the barrier up", "in 1 of its 4 cells the two crystals have mixed, so the interface isn't abrupt: the barrier there is that of the mixed layer found, and not of the contact's own crystal and face, and the interface energy includes the heat of that reaction, as far as this thin cell and short search let it go", "the learned potential has this contact's own cell up to 5% from r²SCAN's, so its choice of cells, and the strain energy that the interface energy rests on, are less sure"]}, "run_times": ["structure search with the learned potential PET-MAD, 5 runs (124 to 243 atoms): 800 to 1,618 s each on 16 vCPUs (AMD EPYC, Intel Xeon).", "r²SCAN relaxation in our DFT code, 4 runs (124 to 243 atoms): 130 to 303 s each on 16 vCPUs (AMD EPYC, Intel Xeon).", "r²SCAN single point in our DFT code (152 atoms): 420 s on 16 vCPUs (AMD EPYC).", "r²SCAN single point in our DFT code, 3 runs (124 to 243 atoms): 97 to 214 s each on 16 vCPUs (AMD EPYC, Intel Xeon)."]}